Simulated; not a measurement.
{"formula": "Rb2U3TcO12", "space_group": "R-3m", "property": "refractive index and optical absorption", "method": {"name": "r²SCAN by independent particles, moved to HSE06's gap, without excitons, local fields, phonons or spin–orbit coupling", "program": "dft", "known_error": "We have no test on magnets, and in our tests on 54 other crystals with direct gaps over 1.2 eV, it missed the refractive index measured below the gap by 3% on average."}, "notes": ["Spin–orbit coupling, which is left out, may change the gap and this spectrum.", "The onsets share the error of HSE06's gap. In our one test on a magnet of a 4d or 5d metal HSE06's gap was about 2 eV wider than the measured one, and in 44 magnetic insulators of 3d metals it missed by 0.7 eV on average.", "The remaining notes are on the crystal's structure and ground state.", "With spin–orbit coupling a gap in r²SCAN is usually too narrow, so it needn't be nearer the real one than the gap without.", "r²SCAN can choose the wrong magnetic order, or give one to a crystal that really has none."], "caution": "Some of these results are doubtful; see the notes after them.", "structure": {"cell": {"a": 7.867, "c": 18.056}, "sites": [["Rb", "6c", 0, 0, 0.3677], ["U", "9d", 0.5, 0, 0.5], ["Tc", "3a", 0, 0, 0], ["O", "18h", 0.1206, 0.8794, 0.9388], ["O", "18h", 0.1275, 0.8725, 0.1947]], "relaxed_in": "r²SCAN", "starting_structure": "a calculated one from the Alexandria database"}, "values": {"refractive_index_at_long_wavelengths": 2.08, "electronic_permittivity": 4.34, "refractive_index_at_589_nm": 2.19, "refractive_index_at_589_nm_by_polarisation": {"across c": 2.15, "along c": 2.26}, "birefringence_at_long_wavelengths": 0.089, "birefringence_at_589_nm": 0.114, "abbe_number": null, "onset_of_direct_absorption_at_1_per_μm_eV": 2.7, "onset_above_band_gap_eV": 0.19, "onset_of_direct_absorption_at_10_per_μm_eV": 3.48, "direct_absorption_at_589_nm_per_μm": 0, "efficiency_of_an_ideal_solar_cell_0.5_μm_thick_by_direct_absorption_percent": 8.1}, "ground_state": {"method": "r²SCAN", "program": "dft", "energy_above_hull_meV_per_atom": 43, "magnetic_order": "ferromagnetic", "kind_of_order_is_decided_in_this_method": false}, "notes_on_the_results": {"notes": ["Every transition is moved up by 1.63 eV, which makes the least direct gap 2.53 eV, as in HSE06. The band gap in HSE06 is 2.51 eV, and without a phonon or the flip of a spin nothing is absorbed between the two.", "The transition across r²SCAN's least direct gap, at Γ, is forbidden or nearly so: its Kane energy 2|p|²/m is under 0.01 eV. The first transition at that point whose mean Kane energy is 1 eV or more lies 2.57 eV higher.", "Some polarisation reaches 1 per μm at 2.65 eV, and at 2.82 eV all of them do, a spread of 0.17 eV. By axis, it is first reached at 2.82 eV across c and 2.65 eV along c.", "Up to 10 eV, the mean ε₂, smoothed by 0.1 eV, has peaks of 2.5 at 3.7 eV, 5.2 at 5.1 eV and 4.2 at 7.5 eV.", "The mean index rises by 0.1151 from 656 to 486 nm, for an Abbe number of 10.3, which doesn't count, since the crystal absorbs at or near those wavelengths.", "Sunlight (AM1.5G) offers 6.1 mA/cm² above the band gap of 2.51 eV, of which a film 500 nm thick on a mirror, with no reflection at its front, absorbs 4.0. With only the radiative loss of a perfect absorber with that gap, a film's efficiency would be 8.1%. That is as uncertain as the absorption near the edge.", "The shift exceeds the gap that it corrects, so the strength of the absorption near the edge is uncertain. Where that absorption is strong, the index is uncertain too, even at long wavelengths. In a magnet one shift for all transitions is crude, and those within an ion's own shell, which colour many such crystals, are missing. With uranium, spin–orbit coupling could lower the edge by anything from almost nothing to about 1.2 eV, and no value from this spectrum is corrected for that. If p, d or f levels of uranium form a band edge, spin–orbit coupling mixes them, which can brighten a weak or forbidden transition, though not one that parity forbids, and can shrink the spread between polarisations. r²SCAN misplaces the f levels of uranium, so the transitions from or to them are unreliable.", "The remaining notes are on the crystal's structure and ground state.", "The magnetic order is undecided, since the lowest states are too close to rank with confidence.", "The gap depends on the order: in r²SCAN and on the same k-points, another state, with opposed spins and no net moment, has a gap that is 0.06 eV wider.", "Without a U, the gap in r²SCAN of a compound with moments on an open d shell can be several times too narrow."]}, "run_times": {"this_property": ["HSE06 single point with band energies (18 atoms, 3×3×3 k-mesh, bands at 3 k-points, spin-polarised): 3.4 min on 16 vCPUs (Intel Xeon).", "r²SCAN single point with independent-particle optics, 2 runs (18 atoms, 128 k-points, spin-polarised): 27 s (1 k-point for the optics, 66 empty bands) and 13 min (106 empty bands, k·p interpolation between the k-points) on 16 vCPUs (Intel Xeon).", "Together these used 4.6 vCPU-hours."]}}